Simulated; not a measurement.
{"series": "MoCpN* → MoN* + (Cp)* (Cp is cyclopentadienyl, C5H5), on the clean faces of conductors", "what_changes": "the face", "about": "These values are gathered from the members' own records, and the series may have further members that aren't given here. A pair of members is compared in the methods that have both. The methods disagree on it if two put it in opposite orders, each by more than any stated margin, and it's otherwise too close to tell if one is within that margin. Signs are counted likewise. A percentage is null where the mean size is within the margin. Agreement between methods doesn't show that they're right.", "quantities": [{"quantity": "the reaction's energy, in eV", "methods_and_checks": ["Plane-wave PAW DFT. rev-vdW-DF2 made the structures and vibrations, from starts that learned potentials proposed, and r²SCAN+rVV10, optB88-vdW and RPBE are single points on those structures. optB88-vdW is close kin to rev-vdW-DF2, so their agreement shows little, and RPBE has no dispersion, so it binds large fragments too weakly. A star marks what is adsorbed. Each fragment is alone in its cell on a clean face, where a film that grows is crowded and rough. Energies are electronic, with no zero-point energy unless they say so. Against 9 binding energies of H, O and small molecules on Ru, Rh and Ir, derived from measurements, the mean absolute error was 0.33 eV (29% of the mean size) in rev-vdW-DF2, 0.49 (43%) in r²SCAN+rVV10, 0.33 (29%) in optB88-vdW and 0.29 (25%) in RPBE. In rev-vdW-DF2, all of them were too strong. RPBE's error is mostly that of NH₃ and two alkanes, which it binds too weakly or not at all. In rev-vdW-DF2, 7 differences between them of over 0.2 eV (0.61 on average) were 25% off, and 100% had the right sign. So rev-vdW-DF2 missed our pass mark (0.2 eV and 25%, with differences under 50% off and 85% right in sign). Trends between faces are barely tested. No measured case had a halogen, a precursor or a large ligand, or was on Mo or a compound. In all 26 whole reactions that were checked against tabulated enthalpies (of metal halides, carbonyls and RuO₄), all four methods put the way from the gaseous precursor to the film too far uphill, by a mean 1.6 to 1.9 eV a molecule (47% to 57% of the mean size). Their spread doesn't show this error, and how it's shared among the steps is unknown."], "members": [{"member": "Mo(110)", "rev-vdW-DF2": 0.29, "r²SCAN+rVV10": 0.32, "optB88-vdW": 0.32, "RPBE": 0.32}, {"member": "Mo(111)", "rev-vdW-DF2": 0.43, "r²SCAN+rVV10": 0.46, "optB88-vdW": 0.39, "RPBE": 0.49}, {"member": "β-Mo₂N(001)", "rev-vdW-DF2": 0.62, "r²SCAN+rVV10": 0.74, "optB88-vdW": 0.65, "RPBE": 1.23}], "agreement": {"margin": 0.05, "all methods but RPBE": {"on_each_member's_sign": {"agree": 3, "disagree": 0}, "on_each_pair's_order": {"agree": 3, "disagree": 0}}, "all methods": {"on_each_member's_sign": {"agree": 3, "disagree": 0}, "on_each_pair's_order": {"agree": 3, "disagree": 0}}, "r²SCAN+rVV10 against rev-vdW-DF2": {"on_each_member's_sign": {"agree": 3, "disagree": 0}, "on_each_pair's_order": {"agree": 3, "disagree": 0}, "mean_difference": 0.06, "mean_absolute_difference_as_percent_of_the_mean_size": 13.4, "mean_absolute_difference_in_changes_between_members_as_percent_of_their_mean_size": 27.3}, "optB88-vdW against rev-vdW-DF2": {"on_each_member's_sign": {"agree": 3, "disagree": 0}, "on_each_pair's_order": {"agree": 3, "disagree": 0}, "mean_difference": 0.00667, "mean_absolute_difference_as_percent_of_the_mean_size": 7.5, "mean_absolute_difference_in_changes_between_members_as_percent_of_their_mean_size": 21.2}, "RPBE against rev-vdW-DF2": {"on_each_member's_sign": {"agree": 3, "disagree": 0}, "on_each_pair's_order": {"agree": 3, "disagree": 0}, "mean_difference": 0.233, "mean_absolute_difference_as_percent_of_the_mean_size": 52.2, "mean_absolute_difference_in_changes_between_members_as_percent_of_their_mean_size": 175.8}}}, {"quantity": "the barrier, as the rise from the reactants to the highest of them, the top and the products, in eV", "methods_and_checks": ["Plane-wave PAW DFT. rev-vdW-DF2 made the structures and vibrations, from starts that learned potentials proposed, and r²SCAN+rVV10, optB88-vdW and RPBE are single points on those structures. optB88-vdW is close kin to rev-vdW-DF2, so their agreement shows little, and RPBE has no dispersion, so it binds large fragments too weakly. A star marks what is adsorbed. Each fragment is alone in its cell on a clean face, where a film that grows is crowded and rough. Energies are electronic, with no zero-point energy unless they say so. Against 15 barriers of small molecules on Ru, Rh, Ir and NiAl, derived from measurements (three are those of functionals that match molecular beams, one of them RPBE), the mean absolute error was 0.41 eV (46% of the mean size) in rev-vdW-DF2, 0.50 (55%) in r²SCAN+rVV10, 0.35 (39%) in optB88-vdW and 0.16 (18%) in RPBE. On average rev-vdW-DF2 put the 7 from the gas 0.56 eV (77%) too low, the 5 splittings on the surface 0.29 eV (31%) too low and the 3 recombinations 0.28 eV (22%) too high. In rev-vdW-DF2, 29 differences between them of over 0.2 eV (0.87 on average) were 58% off, and 86% had the right sign. So rev-vdW-DF2 missed our pass mark (0.2 eV and 25%, with differences under 50% off and 85% right in sign). RPBE met it. Trends between faces are barely tested. No measured case had a halogen, a precursor or a large ligand, or was on Mo or a silicide. In all 26 whole reactions that were checked against tabulated enthalpies (of metal halides, carbonyls and RuO₄), all four methods put the way from the gaseous precursor to the film too far uphill, by a mean 1.6 to 1.9 eV a molecule (47% to 57% of the mean size). Their spread doesn't show this error, and how it's shared among the steps is unknown."], "members": [{"member": "Mo(110)", "rev-vdW-DF2": 0.82, "r²SCAN+rVV10": 0.87, "optB88-vdW": 0.86, "RPBE": 0.91}, {"member": "Mo(111)", "note": "The reactants are still whole on both sides of this saddle, so it only changes how they're bound.", "rev-vdW-DF2": 0.99, "r²SCAN+rVV10": 1.06, "optB88-vdW": 0.95, "RPBE": 1.11}, {"member": "β-Mo₂N(001)", "rev-vdW-DF2": 0.95, "r²SCAN+rVV10": 1.01, "optB88-vdW": 0.9, "RPBE": 1.45}], "agreement": {"margin": 0.05, "all methods but RPBE": {"on_each_member's_sign": {"agree": 3, "disagree": 0}, "on_each_pair's_order": {"agree": 1, "disagree": 0, "too_close_to_tell": 2}}, "all methods": {"on_each_member's_sign": {"agree": 3, "disagree": 0}, "on_each_pair's_order": {"agree": 1, "disagree": 0, "too_close_to_tell": 2}}, "r²SCAN+rVV10 against rev-vdW-DF2": {"on_each_member's_sign": {"agree": 3, "disagree": 0}, "on_each_pair's_order": {"agree": 2, "disagree": 0, "too_close_to_tell": 1}, "mean_difference": 0.06, "mean_absolute_difference_as_percent_of_the_mean_size": 6.5, "mean_absolute_difference_in_changes_between_members_as_percent_of_their_mean_size": 11.8}, "optB88-vdW against rev-vdW-DF2": {"on_each_member's_sign": {"agree": 3, "disagree": 0}, "on_each_pair's_order": {"agree": 1, "disagree": 0, "too_close_to_tell": 2}, "mean_difference": -0.0167, "mean_absolute_difference_as_percent_of_the_mean_size": 4.7, "mean_absolute_difference_in_changes_between_members_as_percent_of_their_mean_size": 52.9}, "RPBE against rev-vdW-DF2": {"on_each_member's_sign": {"agree": 3, "disagree": 0}, "on_each_pair's_order": {"agree": 2, "disagree": 0, "too_close_to_tell": 1}, "mean_difference": 0.237, "mean_absolute_difference_as_percent_of_the_mean_size": 25.7, "mean_absolute_difference_in_changes_between_members_as_percent_of_their_mean_size": 241.2}}}]}